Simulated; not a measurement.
{"formula": "Na3Sr(CO3)(PO4)", "space_group": "P2_1", "property": "relaxed structure and formation energy", "method": {"name": "r²SCAN", "program": "dft", "known_error": "On oxides and halides in our tests, it missed measured formation enthalpies by 0.07 eV per atom and volumes by 1% on average. Its competing phases and elements may have used any of our builds. Put on one zero, their energies agreed within 0.13 meV per atom in nine of ten, but about one magnetic run in fifty ended in another state."}, "notes": ["The hull is built from a list of measured and predicted phases of these elements, in the same method. Most of those were relaxed by a learned potential and then loosely by DFT, which in a few left the potential's cell as it was.", "A label such as Na1 counts that element's sites, in the structure's order.", "The gap in r²SCAN is typically 20 to 30% too narrow, by our tests."], "caution": "Some of these results are doubtful; see the notes after them.", "structure": {"cell": {"a": 5.28, "b": 6.864, "c": 9.096, "beta": 91.31}, "sites": [["Na", "2a", 0.0142, 0, 0.337], ["Na", "2a", 0.0223, 0.3264, 0.0261], ["Na", "2a", 0.4892, 0.2724, 0.4688], ["Sr", "2a", 0.4704, 0.5969, 0.1803], ["C", "2a", 0.0227, 0.071, 0.6527], ["P", "2a", 0.4909, 0.5555, 0.8256], ["O", "2a", 0.0259, 0.1135, 0.7923], ["O", "2a", 0.187, 0.5735, 0.421], ["O", "2a", 0.2313, 0.0297, 0.5892], ["O", "2a", 0.357, 0.9438, 0.0544], ["O", "2a", 0.2223, 0.5892, 0.8832], ["O", "2a", 0.4734, 0.4264, 0.6871], ["O", "2a", 0.3677, 0.2452, 0.2134]], "relaxed_in": "r²SCAN", "before_relaxation": {"source": "a calculated one from the Materials Project", "space_group": "P2_1", "cell": {"a": 5.383, "b": 7.09, "c": 9.284, "beta": 90.26}, "sites": [["Na", "2a", 0.0027, 0, 0.3318], ["Na", "2a", 0.0236, 0.2745, 0.0199], ["Na", "2a", 0.489, 0.2795, 0.4837], ["Sr", "2a", 0.4822, 0.5609, 0.1851], ["C", "2a", 0.0122, 0.0434, 0.6444], ["P", "2a", 0.4985, 0.5309, 0.8299], ["O", "2a", 0.0244, 0.043, 0.7852], ["O", "2a", 0.2018, 0.566, 0.4195], ["O", "2a", 0.2127, 0.0223, 0.5684], ["O", "2a", 0.2736, 0.954, 0.0856], ["O", "2a", 0.278, 0.5532, 0.9364], ["O", "2a", 0.4174, 0.3881, 0.7114], ["O", "2a", 0.4256, 0.2221, 0.2398]]}}, "values": {"formation_energy_eV_per_atom": -2.397, "energy_above_hull_meV_per_atom": 10, "cohesive_energy_eV_per_atom": 5.16, "band_gap_eV": 5.13, "gap_is_direct": true, "least_direct_gap_eV": 5.13, "density_g_per_cm3": 3.14, "volume_Å3_per_atom": 12.68, "magnetic_order": "none", "dimensions_of_bonding": 3, "is_polar": true, "nearest_neighbours_Å": {"C–O": 1.28, "P–O": 1.54, "Na–O": 2.25, "Sr–O": 2.49}, "neighbours": {"Na1": "7 O at 2.42 to 2.91 Å and 2 C at 2.91 and 2.95 Å [2 more O at 3.15 to 3.20 Å]", "Na2": "6 O at 2.25 to 2.59 Å [NaO₆ octahedron, uneven bonds, angles 79 to 114°; 1 more O at 3.17 Å]", "Na3": "7 O at 2.25 to 2.78 Å", "Sr": "9 O at 2.49 to 2.98 Å", "C": "3 O (1 at 1.28, 1 at 1.29 and 1 at 1.30 Å) and 2 Na at 2.91 and 2.95 Å", "P": "4 O (3 at 1.54 and 1 at 1.55 Å)", "O1": "1 C at 1.30 Å, 3 Na (1 at 2.58, 1 at 2.59 and 1 at 2.91 Å) and 2 Sr at 2.64 and 2.67 Å", "O2 and O3": "1 C at 1.28 to 1.29 Å, 3 Na at 2.37 to 2.64 Å and 1 Sr at 2.63 to 2.68 Å", "O4": "1 P at 1.54 Å, 1 Na at 2.26 Å and 2 Sr at 2.57 and 2.70 Å", "O5": "1 P at 1.54 Å, 3 Na (1 at 2.25, 1 at 2.42 and 1 at 2.47 Å) and 1 Sr at 2.98 Å", "O6": "1 P at 1.54 Å, 4 Na (1 at 2.25 and 3 at 2.63 to 2.78 Å) and 1 Sr at 2.58 Å", "O7": "1 P at 1.55 Å, 3 Na (1 at 2.40, 1 at 2.53 and 1 at 2.77 Å) and 1 Sr at 2.49 Å"}, "shortest_distances_of_other_pairs_Å": {"Na–P": 3.04, "Sr–C": 3.05, "Sr–P": 3.16, "Na–Sr": 3.3, "Na–Na": 3.33}, "lowest_mixture_of_other_formulas": [{"formula": "NaSrPO4", "space_group": "P2_1/c", "share_of_atoms": 0.538, "formation_energy_eV_per_atom": -2.864, "structure_is_by_analogy": true}, {"formula": "Na2CO3", "space_group": "C2/m", "share_of_atoms": 0.462, "formation_energy_eV_per_atom": -1.875, "structure_is_from": "the Materials Project"}], "energy_above_that_mixture_meV_per_atom": 10}, "measured": ["Measured: density 3.05 g/cm³ (crawfordite, natural sample, about 0.81 Sr per formula).", "Measured: volume 12.51 Å³/atom (diffraction)."], "notes_on_the_results": {"notes": ["DFT reaches this structure both by itself and after a learned potential has taken the relaxation's first steps. No distortion of lower symmetry was looked for, except any that an order of spins or orbitals brings, so the crystal may be unstable against one.", "The crystal's relaxation moved far from the starting structure.", "Through its 7 O, Na1 shares a face with 1 Na, edges with 5 Na, 2 Sr, 1 C and 2 P, and corners with 3 Na, 4 Sr and 1 C. Through its 6 O, Na2 shares faces with 2 Sr, edges with 4 Na and 1 Sr, and corners with 2 Na (Na–O–Na 144 to 161°), 1 Sr, 2 C and 4 P. Through its 7 O, Na3 shares faces with 3 Na and 2 Sr, edges with 3 Na and 1 P, and corners with 1 Na, 1 Sr, 4 C and 1 P. Through its 9 O, Sr shares faces with 4 Na, edges with 3 Na, 2 C and 2 P, and corners with 6 Na, 4 Sr and 1 P. Through its 3 O, C shares edges with 1 Na and 2 Sr, and corners with 7 Na. Through its 4 O, P shares edges with 3 Na and 2 Sr, and corners with 5 Na and 1 Sr.", "The formation energy is relative to bcc Na, fcc Sr (ferromagnetic in r²SCAN, unlike the real metal; the moments lower that metal by about 8 meV per Sr atom), graphite, black P (measured enthalpies usually start from red P or else from white P, which lies higher) and O₂ molecules.", "Learned potentials relaxed some other structures of this formula and put them higher, and DFT didn't calculate them, so one may still be lower.", "No moments survive from a start with parallel spins.", "The band gap is direct, at Γ."]}, "run_times": {"relaxation_and_ground_state": ["The learned potential PET-MAD, first guess at the structure, which DFT may not use (26 atoms): 21 s on 4 vCPUs (AMD EPYC).", "r²SCAN single point, 3 runs (26 atoms): from 15 s (36 k-points, spin-polarised) to 25 s (120 k-points) on 16 vCPUs (AMD EPYC), summing to 55 s.", "r²SCAN relaxation, 2 runs (26 atoms): 19 s (36 k-points, 6 steps) and 21 s (24 k-points, 9 steps) on 16 vCPUs (AMD EPYC).", "r²SCAN single point with band energies, 2 runs (26 atoms, 36 k-points): 9 s (bands at 15 k-points) and 24 s (bands at 74 k-points) on 16 vCPUs (AMD EPYC).", "Together these used 36 vCPU-minutes."]}}